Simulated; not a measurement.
{"material": "amorphous Al₀.₆Zr₀.₄O₁.₀₃N₀.₄₄ on GaN", "family": "amorphous insulators on GaN and silicon carbide", "design": {"channel": "GaN", "host": "Al", "guest": "Zr", "share": 0.4, "nitrogen": 0.3}, "what": "band alignment of amorphous Al₀.₆Zr₀.₄O₁.₀₃N₀.₄₄ on GaN(0001)", "method": "The line-up is the mean of 10 stacks in r²SCAN, and the insulator's edges are the median of 6 vibrating cells in dielectric-dependent PBE0. All were quenched with the learned potential PET-MAD. The channel's edges are HSE06's, with spin–orbit coupling. The code is our DFT code, but for the channel's lattice and spin–orbit shift and the permittivity, which are VASP's. The interfaces are abrupt, with no interlayer. A stack has a gap if r²SCAN gives it over 0.3 eV at its one k-point. The others are averaged in, and the barriers are unsound if they are the majority. The optical permittivity is from r²SCAN in VASP.", "check_against_measurements": {"summary": "Barriers for holes were compared with 18 photoemission values from three groups, mostly of simple oxides on GaN. A change of insulator within one group's values was 0.63 eV off, against 1.03 eV for predicting no change, but among the metal oxides alone it was hardly better than predicting no change. Barriers for electrons failed the same check (1.6 eV off, no better than no change), and oxynitrides, the interface's own dipole and the other properties are unchecked.", "properties": {"barrier for holes": {"bar": "missed, with an error in a change of 0.63 eV, where 0.5 was allowed and predicting no change gives 1.03", "least_change_taken_as_resolved": "0.65 eV"}}, "failed": {"barrier for electrons": "an error in a change of 1.63 eV, against a bar of 0.50 and 1.60 for predicting no change"}}, "known_limit": "Against 12 measured cases on GaN and SiC, ten of this method's conduction edges were within about 0.8 eV, as often high as low. MgO's was about 3 eV too low, and that of an oxide of Al and Ti 1.5 eV too high. So a change in the barrier for electrons between insulators was no better than predicting none.", "caveats": ["By our own rule, a cell is partly crystallised if its cations' strongest Bragg peak is over half a perfect crystal's. Glassy ones have 0.15 to 0.4 of it, and some lie between.", "The hybrid's gaps of these glasses can miss those of real films by about 2 eV either way. Silica's is 9.9 eV against a measured 8.9 (Afanas'ev and Stesmans, 2000), and MgO's barriers on GaN are 2.3 eV for holes and 0.1 for electrons, against a measured 1.2 and 2.8 (Supardan and colleagues, 2019)."], "against_photoemission": "This very pair wasn't compared. In the check's Al₂O₃ on GaN, the insulator's conduction edge over the channel's valence edge is 0.13 eV above the median of 3 series of measurements (whose values span 0.8 eV), and the barrier for holes is within 0.1 eV of the median of 2 series of measurements (whose values span 0.8 eV). In the check's Al₀.₆₄Ti₀.₃₆O₁.₆₈ on GaN, the insulator's conduction edge over the channel's valence edge is 1.55 eV above one group's measured value, and the barrier for holes is 0.66 eV above one group's measured value. Nitrogen moves the valence edge, and this design may miss by another amount.", "percent_of_stacks_with_a_gap": 100.0, "channel_gap_ev": 3.154, "values": {"electron_barrier_ev": 1.373, "hole_barrier_ev": 0.345, "insulator_gap_ev": 4.873, "density_g_cm3": 4.033, "optical_permittivity": 4.119}, "standard_errors_of_sampling": {"electron_barrier_ev": 0.133, "hole_barrier_ev": 0.114, "insulator_gap_ev": 0.104, "density_g_cm3": 0.019, "optical_permittivity": 0.026}, "partly_crystallised_but_counted_with_the_rest": {"stacks": "0 of 10", "cells_of_the_glass": "0 of 6"}, "definitions": "The barrier for holes is the channel's valence edge less the insulator's, and that for electrons is the insulator's conduction edge less the channel's. By our own rule, the glass's valence edge passes over one filled level for every 20 anions, which in oxides usually puts it 0.2 to 0.7 eV under the highest, and with nitrogen can put it further. Its conduction edge passes over up to as many empty levels that are spread over fewer than ten atoms.", "run_times": ["r²SCAN and HSE06 on the channel's crystal in our DFT code (4 atoms): 11 s on 16 vCPUs (Intel Xeon).", "melt, quench and vibrations of the glass with PET-MAD, 6 runs (119 atoms): 1,091 to 1,161 s each on 4 vCPUs (Intel Xeon).", "r²SCAN relaxation of the glass in our DFT code, 6 runs (119 atoms): 146 to 546 s each on 16 vCPUs (Intel Xeon).", "levels of the glass in our DFT code, once with HSE06 and twice with dielectric-dependent PBE0, 6 runs (119 atoms): 312 to 539 s each on 16 vCPUs (Intel Xeon).", "melt and quench of the insulator on the channel with PET-MAD, 10 runs (300 atoms): 769 to 1,227 s each on 16 vCPUs (AMD EPYC, Intel Xeon).", "r²SCAN relaxation of the stack in our DFT code, 10 runs (390 atoms): 394 to 904 s each on 16 vCPUs (Intel Xeon)."]}